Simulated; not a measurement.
{"formula": "Zn4Se3S", "space_group": "P-43m", "property": "point defect", "of": {"defect": "Mn on Zn's site"}, "method": {"name": "r²SCAN supercell at one k-point, searched from several starting structures in PBEsol, corrected for its size, and set against HSE06's band edges", "program": "VASP 6.6.1, with our DFT code for the band edges and the permittivity, and pydefect 0.10.1 for the correction", "known_error": "Twenty-nine levels of Ti to Cu, nearly all in tetrahedral semiconductors, were 0.2 eV from measured ones on average, but both in gaps of over 3.5 eV were 0.8 too high; formation energies were 0.5 eV off for Schottky and Frenkel pairs, nearly all in halides, and a like calculation of neutral oxygen vacancies was 0.8 eV off."}, "notes": ["Where Mn has a partly filled d or f shell, its levels are less sure, since r²SCAN misplaces such a shell.", "The remaining notes are on the crystal's structure and ground state.", "The gap in r²SCAN is typically 20 to 30% too narrow, by our tests."], "caution": "Some of these results are doubtful; see the notes after them.", "structure": {"cell": {"a": 5.597}, "sites": [["Zn", "4e", 0.2436, 0.2436, 0.2436], ["Se", "3c", 0, 0.5, 0.5], ["S", "1a", 0, 0, 0]], "relaxed_in": "r²SCAN", "starting_structure": "an ordered model of a disordered alloy, made by putting other elements into a structure from the Materials Project or the Crystallography Open Database and relaxing it with the learned potential PET-OMat"}, "values": {"host_band_gap_eV": 2.58, "stable_charges": [0], "transition_levels": [], "formation_energy_with_fermi_level_at_valence_band_top_eV": {"+2": 0.67, "+1": 0.2, "0": 0.18}, "formation_energy_with_fermi_level_in_mid_gap_eV": 0.18, "growth_for_these_energies": {"favours_the_defect": "most", "chemical_potentials_from_elements_at_0_K_eV": {"Mn": -1.98, "Zn": -1.7}, "in_equilibrium_with": ["the phases into which the crystal would decompose, in its place", "solid ZnSe from the Materials Project", "solid MnS from the Materials Project"]}, "unpaired_electrons": {"0": 5}}, "ground_state": {"method": "r²SCAN", "program": "our DFT code", "energy_above_hull_meV_per_atom": 7, "magnetic_order": "none"}, "notes_on_the_results": {"notes": ["Charges from +3 to −3 were calculated, in a supercell of 48 atoms whose images lie 9.7 Å apart. There, at one mean-value k-point, away from Γ, VASP relaxed 36 defect structures with PBEsol, and then, with r²SCAN, the best at each charge that the defect held. A relaxation stops, often at its first step in the second functional, once it is predicted to gain under 4 meV more in the first or 8 meV in the second, and that gain is counted. One that runs out of steps may have up to 50 meV left. The size correction (after Kumagai and Oba) uses a static permittivity of 9.3.", "Aligned by the mean electrostatic potential, HSE06's valence-band top lies 0.36 eV below r²SCAN's, and its conduction-band bottom 0.21 eV above r²SCAN's, whose gap is 2.01 eV with the supercell's settings. Unless it is said below, a deep level stays put while those edges move, so its depth changes by that edge's shift.", "With r²SCAN, VASP also ran the states that are stable or nearly so in a larger supercell, of 96 atoms whose images lie 13.7 Å apart, but at a charge of +1, a carrier that was held in the first cell didn't stay localised there. So they all keep the first cell's energies, of which that state's is less sure than usual.", "The defect is neutral at every Fermi level, with no level in the gap. No positive state was found to be stable in the gap (though the crossing (+1/0) lies only 0.02 eV inside the valence band).", "At a charge of 0, with five unpaired electrons and 97% of the atoms' spin on one Mn, it has 1 S at 2.41 Å and 3 Se at 2.53 Å, where Zn had 1 S at 2.36 Å and 3 Se at 2.45 Å.", "These energies put the crystal 7 meV per atom above its competing phases of other formulas, which is within the functional's error, so it is taken as level with them, which narrows the chemical potentials' range or fixes them.", "With the Fermi level at the valence-band top, the formation energy is 3.82 eV at a charge of −1 and 8.23 eV at −2. By these runs those charges are never stable, and in a larger cell the defect may not keep them.", "Elemental Mn is taken as antiferromagnetic, body-centred cubic δ-Mn. That came out below α-Mn, the real form at room temperature, in the collinear magnetic orders that we calculated.", "Only the nearest neighbours are listed, so longer bonds may be left out. HSE06 often makes so wide a gap too narrow, by a few tenths of an eV or, in the widest, by over 2 eV, so levels may lie further from one edge or both than is given, and one just inside the true gap may be missed. The edges' error also passes into the formation energies of charged states, and of those with a shallow or localised carrier."]}, "run_times": {"this_property": ["Our DFT code, r²SCAN single point (8 atoms, 54 k-points): 5 s on 4 vCPUs (AMD EPYC).", "Our DFT code, HSE06 single point (8 atoms, 54 k-points): 9 s on 16 vCPUs (AMD EPYC).", "Our DFT code, r²SCAN single point with band energies (8 atoms, 108 k-points, bands at 4 k-points): 7 s on 4 vCPUs (AMD EPYC).", "Our DFT code, r²SCAN DFPT Γ-point phonons, permittivity and Born charges with their ground state (8 atoms, 5×5×5 k-mesh, 5×5×5 k-mesh for the density and further k-points of its own for the field's response): 20 s on 16 vCPUs (AMD EPYC).", "pydefect, finite-size charge corrections, 39 runs: 2 to 3 s each on 4 vCPUs (AMD EPYC), summing to 86 s.", "Its runs, timed or not, include those on the perfect crystal, and any on an element, but not those behind its hull of competing phases."]}}